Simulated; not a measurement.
{"formula": "K2HgO2", "space_group": "I4/mmm", "property": "Bader charges", "method": {"name": "r²SCAN, with Bader's analysis of the density", "program": "our DFT code", "known_error": "In our tests on over 100 crystals, our DFT code's and VASP's mean charges of an element differed by 0.01 e in the median, and by about 0.3 e at most, in perchlorates, where our DFT code's match a calculation with all the electrons."}, "notes": ["A Bader charge is not an oxidation state: in a salt it's usually smaller, and in an alloy it also counts how the atoms share the space.", "Our own script averages the atoms' charges, and gives any maximum of the density on a bond between two like atoms of a non-metal or metalloid to those atoms.", "The values leave out spin–orbit coupling.", "The remaining notes are on the crystal's structure and ground state.", "The gap in r²SCAN is typically 20 to 30% too narrow, by our tests."], "values": {"mean_charges_e": {"K": 0.83, "Hg": 0.65, "O": -1.15}, "mean_basin_volumes_Å3": {"K": 20.0, "Hg": 30.7, "O": 17.7}}, "structure": {"cell": {"a": 3.899, "c": 13.957}, "sites": [["K", "4e", 0, 0, 0.3301], ["Hg", "2a", 0, 0, 0], ["O", "4e", 0, 0, 0.141]], "relaxed_in": "r²SCAN", "starting_structure": "a measured one from the Crystallography Open Database"}, "ground_state": {"method": "r²SCAN", "program": "our DFT code", "energy_above_hull_meV_per_atom": 0, "magnetic_order": "none"}, "run_times": {"this_property": ["Our DFT code, r²SCAN single point with Bader charges (5 atoms, 400 k-points): 5 s on 4 vCPUs (AMD EPYC)."]}}